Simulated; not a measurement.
{"formula": "LaBi3V4O16", "space_group": "C222", "property": "electric field gradients and quadrupole couplings", "method": {"name": "r²SCAN", "program": "dft", "known_error": "In our tests on 74 crystals, 83 quadrupole couplings of various elements lay typically 10% from the measured ones, and within 25% four times in five, though small ones can be far off."}, "notes": ["The gradients are for atoms at rest. Vzz is the tensor's principal value of largest size. A coupling is the size of eQVzz/h, for the isotope's tabulated quadrupole moment Q (Stone, IAEA, INDC(NDS)-0833, 2021, and for Bi arXiv:2503.19488). A site's number counts its element's sites in the structure's order. The gradients are calculated with harder PAW data than usual, which can change the gradients at elements other than Bi by about a tenth.", "Spin–orbit coupling is left out, which can move the gradients at and beside Bi. In our tests it moved some heavy elements' by next to nothing, and Bi's in Bi₂Se₃ by over half.", "The remaining notes are on the crystal's structure and ground state.", "With spin–orbit coupling a gap in r²SCAN is usually too narrow, so it needn't be nearer the real one than the gap without."], "caution": "Some of these results are doubtful; see the notes after them.", "structure": {"cell": {"a": 6.47, "b": 10.374, "c": 10.4}, "sites": [["La", "2a", 0, 0, 0], ["Bi", "2c", 0.5, 0, 0.5], ["Bi", "4k", 0.25, 0.25, 0.253], ["V", "2b", 0, 0.5, 0], ["V", "2d", 0, 0, 0.5], ["V", "4k", 0.25, 0.25, 0.7449], ["O", "8l", 0.0803, 0.3406, 0.6559], ["O", "8l", 0.0806, 0.1613, 0.8346], ["O", "8l", 0.1663, 0.4093, 0.0904], ["O", "8l", 0.1682, 0.0903, 0.4099]], "relaxed_in": "r²SCAN", "starting_structure": "a guess, made by putting other elements into another crystal's structure, and relaxing or resizing it with learned potentials"}, "values": {"sites": {"La": {"Vzz_1e21_V_per_m2": -1.89, "asymmetry": 0.27, "isotope": "139La", "quadrupole_coupling_size_MHz": 9.43, "highest_NQR_line_MHz": 2.01}, "Bi1": {"Vzz_1e21_V_per_m2": 12.2, "asymmetry": 0.1, "Vzz_axis": "along a", "isotope": "209Bi", "quadrupole_coupling_size_MHz": 125, "highest_NQR_line_MHz": 20.8}, "Bi2": {"Vzz_1e21_V_per_m2": 8.23, "asymmetry": 0.03, "Vzz_axis": "at 85° to its shortest bond (to O)", "isotope": "209Bi", "quadrupole_coupling_size_MHz": 84.0, "highest_NQR_line_MHz": 14.0}, "V1": {"Vzz_1e21_V_per_m2": -3.19, "asymmetry": 0.0, "isotope": "51V", "quadrupole_coupling_size_MHz": 4.01, "highest_NQR_line_MHz": 0.86}, "V2": {"Vzz_1e21_V_per_m2": -2.96, "asymmetry": 0.02, "isotope": "51V", "quadrupole_coupling_size_MHz": 3.72, "highest_NQR_line_MHz": 0.797}, "V3": {"Vzz_1e21_V_per_m2": -4.01, "asymmetry": 0.01, "isotope": "51V", "quadrupole_coupling_size_MHz": 5.04, "highest_NQR_line_MHz": 1.08}, "O1": {"Vzz_1e21_V_per_m2": -3.34, "asymmetry": 0.58, "isotope": "17O", "quadrupole_coupling_size_MHz": 2.07, "highest_NQR_line_MHz": 0.587}, "O2": {"Vzz_1e21_V_per_m2": -2.2, "asymmetry": 0.89, "isotope": "17O", "quadrupole_coupling_size_MHz": 1.36, "highest_NQR_line_MHz": 0.366}, "O3": {"Vzz_1e21_V_per_m2": 3.02, "asymmetry": 0.59, "isotope": "17O", "quadrupole_coupling_size_MHz": 1.87, "highest_NQR_line_MHz": 0.529}, "O4": {"Vzz_1e21_V_per_m2": -3.33, "asymmetry": 0.68, "isotope": "17O", "quadrupole_coupling_size_MHz": 2.06, "highest_NQR_line_MHz": 0.574}}}, "ground_state": {"method": "r²SCAN", "program": "dft", "energy_above_hull_meV_per_atom": 3, "magnetic_order": "none"}, "notes_on_the_results": {"notes": ["By Löwdin's projections, Bi1's p orbital along the axis of Vzz holds 0.46 electrons, and the two across it 0.49 each on average; Bi2's p orbital along the axis of Vzz holds 0.46 electrons, and the two across it 0.48 each on average. These counts move charge from anions to cations, so they compare only between sites with like neighbours, and to about 0.03 electron. In our tests an imbalance of under 0.2 electron followed the gradient poorly.", "Where the asymmetry is near 1, Vzz's sign and axis say little.", "The remaining notes are on the crystal's structure and ground state.", "Without spin–orbit coupling, a wide gap in r²SCAN of an oxide of Bi is typically within about 10% of the measured edge of absorption."]}, "run_times": {"this_property": ["r²SCAN single point with electric field gradients (24 atoms, 108 k-points, 800 eV cutoff): 1.8 min on 4 vCPUs (AMD EPYC).", "r²SCAN single point (24 atoms, 108 k-points): 49 s on 4 vCPUs (AMD EPYC).", "Together these used 10 vCPU-minutes."]}}